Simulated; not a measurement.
{"formula": "HoRhGe2", "space_group": "Immm", "property": "Bader charges", "method": {"name": "r²SCAN, with Bader's analysis of the density", "program": "our DFT code", "known_error": "In our tests on ten compounds of lanthanides with 4f in the core, our DFT code's charge on the lanthanide was 0.03 to 0.08 e higher than VASP's, and no other element's differed by more."}, "notes": ["Sites are numbered by element in the order of the structure's list, and are given only where an element's atoms differ by 0.05 e or more.", "A Bader charge is not an oxidation state: in a salt it's usually smaller, and in an alloy it also counts how the atoms share the space.", "Our own script averages the atoms' charges, and gives any maximum of the density on a bond between two like atoms of a non-metal or metalloid to those atoms.", "Electrons between the atoms, as in an electride, count as an atom's unless the density has a maximum there.", "The remaining notes are on the crystal's structure and ground state.", "Ho is calculated as trivalent, with its 4f electrons held in the core, so their moment and levels are left out. Its PAW file is pslibrary's, regenerated with an added f projector that was set by agreement with VASP."], "values": {"mean_charges_e": {"Ho": 1.65, "Rh": -1.04, "Ge": -0.3}, "charges_of_unlike_sites_e": {"Ho1": 1.7, "Ho2": 1.59, "Ge1": -0.19, "Ge2": -0.76, "Ge3": -0.12}, "mean_basin_volumes_Å3": {"Ho": 16.2, "Rh": 19.9, "Ge": 19.1}}, "structure": {"cell": {"a": 4.248, "b": 8.832, "c": 15.838}, "sites": [["Ho", "4g", 0, 0.2352, 0], ["Ho", "4i", 0, 0, 0.2059], ["Rh", "8l", 0, 0.2483, 0.3538], ["Ge", "4i", 0, 0, 0.4215], ["Ge", "4j", 0.5, 0, 0.0774], ["Ge", "8l", 0, 0.3467, 0.1985]], "relaxed_in": "r²SCAN", "starting_structure": "a calculated one from the Open Quantum Materials Database"}, "ground_state": {"method": "r²SCAN", "program": "our DFT code", "energy_above_hull_meV_per_atom": 0, "magnetic_order_without_4f_moments": "none"}, "run_times": {"this_property": ["Our DFT code, r²SCAN single point with Bader charges (16 atoms, 288 k-points): 24 s on 16 vCPUs (AMD EPYC)."]}}